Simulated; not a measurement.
{"formula": "NaI·2H2O", "space_group": "P-1", "property": "orbital make-up of the electronic states", "method": {"name": "r²SCAN+rVV10, with Löwdin's projections of the states", "program": "our DFT code", "known_error": "In our tests on 61 crystals, our DFT code and VASP agreed within 0.05 eV on a centre and 1 point on a share nine times in ten, but another choice of orbitals often changes a share by 10 to 60% of itself, and typically moves a centre by 0.1 eV, or by 0.3 for an early metal's d and 0.7 for a metal's p."}, "notes": ["Our DFT code projects the states on free atoms' orbitals, made orthogonal by Löwdin's method, and our own script averages over energy, so counts and shares are approximate.", "A shell's centre is the mean energy of the middle 80% of its filled states, over all its element's atoms, and its marks are the means around their 10% and 90% points. Its count includes its share of the bonds, so a formally empty shell has one too.", "What a shell has below the lowest energy that is counted, as in the 2s bands of N, O and F, is left out, so its count can be short.", "Energies are from the valence-band top, and states are counted down to −12 eV. A shell may have gaps between its marks, so its centre is a mean and needn't be a level. Weight in a distant band can pull a mark far out, and the centre too.", "The shares of the highest filled and the lowest empty state are means over any states that are degenerate with them. Those within 0.3 eV can differ, since a flatter band nearby can outweigh that state.", "These states are calculated without spin–orbit coupling, which would split I 5p.", "The remaining notes are on the crystal's structure and ground state.", "The gap in r²SCAN+rVV10 is typically 20 to 30% too narrow, by our tests.", "With spin–orbit coupling a gap in r²SCAN+rVV10 is usually too narrow, so it needn't be nearer the real one than the gap without."], "caution": "Some of these results are doubtful; see the notes after them.", "values": {"filled_shells": {"O 2p": {"electrons_per_atom": 5.0, "centre_eV": -4.54, "lower_mark_eV": -7.9, "upper_mark_eV": -2.2}, "H 1s": {"electrons_per_atom": 0.4, "centre_eV": -7.31, "lower_mark_eV": -8.4, "upper_mark_eV": -3.5}, "I 5p": {"electrons_per_atom": 5.6, "centre_eV": -0.56, "lower_mark_eV": -1.1, "upper_mark_eV": -0.1}}, "shares_within_0.3_eV_of_the_valence_band_top_percent": {"I 5p": 94, "O 2p": 4, "H 1s": 1, "the rest": 1}, "shares_within_0.3_eV_of_the_conduction_band_bottom_percent": {"H 1s": 25, "I 5p": 2, "O 2p": 1, "the rest": 72}, "shares_of_the_highest_filled_state_percent": {"I 5p": 96, "O 2p": 3, "H 1s": 1, "the rest": 1}, "shares_of_the_lowest_empty_state_percent": {"H 1s": 24, "O 2p": 1, "the rest": 75}}, "structure": {"cell": {"a": 5.857, "b": 7.066, "c": 7.076, "alpha": 109.6, "beta": 98.53, "gamma": 114.44}, "sites": [["Na", "2i", 0.1815, 0.3588, 0.0176], ["O", "2i", 0.2172, 0.7195, 0.2126], ["O", "2i", 0.3802, 0.5133, 0.7894], ["H", "2i", 0.2049, 0.7603, 0.3552], ["H", "2i", 0.2862, 0.3893, 0.6453], ["H", "2i", 0.34, 0.6322, 0.7825], ["H", "2i", 0.3861, 0.8458, 0.2298], ["I", "2i", 0.1318, 0.8768, 0.7223]], "relaxed_in": "r²SCAN+rVV10", "starting_structure": "a measured one from the Crystallography Open Database"}, "ground_state": {"method": "r²SCAN+rVV10", "program": "our DFT code", "energy_above_hull_meV_per_atom": 0, "magnetic_order": "none"}, "notes_on_the_results": {"notes": ["The rest of the states lies in shells that aren't named, such as most elements' outer s, or in no orbital, as between the atoms. At the conduction-band bottom it is so large that the named shells are a poor description. Most metals' empty p shells aren't projected on, so their neighbours' counts and shares take in part of that weight."]}, "run_times": {"this_property": ["Our DFT code, r²SCAN+rVV10 single point with density of states (16 atoms, 100 k-points, 990-point k-mesh for the density of states): 32 s on 16 vCPUs (AMD EPYC)."]}}